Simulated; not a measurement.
{"formula": "Cs2Ge3I8", "space_group": "C2/m", "property": "Bader charges", "method": {"name": "r²SCAN+rVV10, with Bader's analysis of the density", "program": "our DFT code", "known_error": "In our tests on over 100 crystals, our DFT code's and VASP's mean charges of an element differed by 0.01 e in the median, and by about 0.3 e at most, in perchlorates, where our DFT code's match a calculation with all the electrons."}, "notes": ["Sites are numbered by element in the order of the structure's list, and are given only where an element's atoms differ by 0.05 e or more.", "A Bader charge is not an oxidation state: in a salt it's usually smaller, and in an alloy it also counts how the atoms share the space.", "Our own script averages the atoms' charges, and gives any maximum of the density on a bond between two like atoms of a non-metal or metalloid to those atoms.", "The values leave out spin–orbit coupling.", "The remaining notes are on the crystal's structure and ground state.", "The gap of a halide in r²SCAN+rVV10 is typically 25 to 35% too narrow, by our tests.", "With spin–orbit coupling a gap in r²SCAN+rVV10 is usually too narrow, so it needn't be nearer the real one than the gap without."], "values": {"mean_charges_e": {"Cs": 0.83, "Ge": 0.78, "I": -0.5}, "charges_of_unlike_sites_e": {"I1": -0.49, "I2": -0.46, "I3": -0.52}, "mean_basin_volumes_Å3": {"Cs": 40.2, "Ge": 19.6, "I": 49.6}}, "structure": {"cell": {"a": 18.333, "b": 8.638, "c": 7.655, "beta": 105.82}, "sites": [["Cs", "4i", 0.2538, 0, 0.8234], ["Ge", "2a", 0, 0, 0], ["Ge", "4h", 0, 0.2575, 0.5], ["I", "4i", 0.1004, 0, 0.3829], ["I", "4i", 0.4006, 0, 0.5655], ["I", "8j", 0.0926, 0.2471, 0.889]], "relaxed_in": "r²SCAN+rVV10", "starting_structure": "a calculated one from the Alexandria database"}, "ground_state": {"method": "r²SCAN+rVV10", "program": "our DFT code", "energy_above_hull_meV_per_atom": 68, "magnetic_order": "none"}, "notes_on_the_results": {"notes": ["The basins leave out 8% of the cell, where the density is under 0.001 electrons per bohr³."]}, "run_times": {"this_property": ["Our DFT code, r²SCAN+rVV10 single point with Bader charges (13 atoms, 75 k-points): 33 s on 16 vCPUs (Intel Xeon)."]}}